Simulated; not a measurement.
{"formula": "KLiBeCl4", "space_group": "P2_1/m", "property": "spin–orbit splittings at the band edges", "method": {"name": "r²SCAN with spin–orbit coupling", "program": "dft", "known_error": "In our tests on 11 semiconductors with no atom heavier than tellurium, r²SCAN's split-off energies were typically 5% under the measured ones (in Carrier and Wei, arXiv:cond-mat/0403409), while its gaps are usually too narrow, and its spin splittings have had only one test against measurement (Sakano et al., arXiv:1205.3005)."}, "notes": ["The bands, and so the gap, were made self-consistent with spin–orbit coupling, with no atom moved.", "The crystal has an inversion, which with time reversal keeps every level twofold, so no band's spins are split.", "The remaining notes are on the crystal's structure and ground state.", "The gap of a halide in r²SCAN is typically 25 to 35% too narrow, by our tests."], "caution": "The crystal's structure or ground state is in some doubt; see the notes after the results.", "values": {"r²SCAN_gap_without_the_coupling_eV": 6.03, "r²SCAN_gap_with_the_coupling_eV": 6.03, "valence_top_at": "Γ", "conduction_bottom_at": "Γ", "valence_spin_splitting_meV": 0, "valence_spin_splitting_coefficient_α_eV_Å": 0, "conduction_spin_splitting_meV": 0, "conduction_spin_splitting_coefficient_α_eV_Å": 0}, "structure": {"cell": {"a": 5.848, "b": 6.806, "c": 8.399, "beta": 107.49}, "sites": [["K", "2e", 0.2341, 0.25, 0.4231], ["Li", "2e", 0.3435, 0.25, 0.9902], ["Be", "2e", 0.7071, 0.25, 0.8094], ["Cl", "2e", 0.8358, 0.25, 0.6131], ["Cl", "2e", 0.9578, 0.25, 0.0315], ["Cl", "4f", 0.4791, 0.0146, 0.789]], "relaxed_in": "r²SCAN", "starting_structure": "a calculated one from the Alexandria database"}, "ground_state": {"method": "r²SCAN", "program": "dft", "energy_above_hull_meV_per_atom": 25, "magnetic_order": "none"}, "notes_on_the_results": {"notes": ["Without the coupling, neither edge is a threefold level that lies clear of the other bands, so no split-off energy is given.", "The remaining notes are on the crystal's structure and ground state.", "Another structure of this formula, one from our own calculations in space group Ama2, lies 24 meV per atom below the crystal."]}, "run_times": {"this_property": ["r²SCAN+SOC single point with band energies (14 atoms, 30 k-points, with a search for the band edges over many further k-points): 17 s on 16 vCPUs (Intel Xeon)."]}}